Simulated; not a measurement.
{"formula": "Zr2I3Cl3", "space_group": "Amm2", "property": "spin–orbit splittings at the band edges", "method": {"name": "r²SCAN with spin–orbit coupling", "program": "dft", "known_error": "In our tests on 11 semiconductors with no atom heavier than tellurium, r²SCAN's split-off energies were typically 5% under the measured ones (in Carrier and Wei, arXiv:cond-mat/0403409), while its gaps are usually too narrow, and its spin splittings have had only one test against measurement (Sakano et al., arXiv:1205.3005)."}, "notes": ["The bands, and so the gap, were made self-consistent with spin–orbit coupling, with no atom moved.", "Coordinates of k are in the reciprocal axes of the conventional cell."], "caution": "Some of these results are doubtful; see the notes after them.", "structure": {"cell": {"a": 6.266, "b": 12.108, "c": 7.12}, "sites": [["Zr", "4c", 0.2586, 0, 0], ["I", "2a", 0, 0, 0.3406], ["I", "4e", 0.5, 0.1814, 0.1481], ["Cl", "2b", 0.5, 0, 0.7101], ["Cl", "4d", 0, 0.139, 0.8456]], "relaxed_in": "r²SCAN+rVV10", "starting_structure": "a calculated one from the Open Quantum Materials Database"}, "values": {"r²SCAN_gap_without_the_coupling_eV": 0.3, "r²SCAN_gap_with_the_coupling_eV": 0.3, "valence_top_at": "near k = (0.5, 0.5, 0.47)", "conduction_bottom_at": "near k = (0.08, 1, 0)", "valence_spin_splitting_meV": 1, "valence_spin_splitting_coefficient_α_eV_Å": 0.1, "conduction_spin_splitting_meV": 8, "conduction_spin_splitting_coefficient_α_eV_Å": 0.08}, "ground_state": {"method": "r²SCAN+rVV10", "program": "dft", "energy_above_hull_meV_per_atom": 22, "magnetic_order": "none"}, "notes_on_the_results": {"notes": ["r²SCAN's gap with the coupling, 0.30 eV, is well under HSE06's with spin–orbit coupling, 0.80, which can make the spin splittings many times too large.", "Without the coupling, neither edge is a threefold level that lies clear of the other bands, so no split-off energy is given.", "Spins at the valence edge: the band's two branches lie 1.3 meV apart. The edge lies 0.025 Å⁻¹ from the zone-boundary point k = (0.5, 0.5, 0.5), where time reversal makes them meet, and under 1 meV higher than the band there. Near that point they part by 2αk, with a linear coefficient α of 0.10 eV Å along [1 0 0] and next to nothing across it. The edge was found in a direction in which α is under 0.05 eV Å. The spins keep mostly to one axis, roughly along [0 2 3]. Their component along it makes up 93% of their squared length, with each direction of k weighted by its splitting squared. The points that are equivalent to it, or nearly, have other axes, and over them all the share is 59%. Rashba's pattern makes up 30% of the spins' squared length, with the same weights.", "Spins at the conduction edge: the band's two branches lie 8.4 meV apart. The edge lies 0.084 Å⁻¹ from the zone-boundary point k = (0, 1, 0), where time reversal makes them meet, and under 1 meV lower than the band there. Near that point they part by 2αk, with a linear coefficient α of 0.08 eV Å along [0 1 0], under 0.05 along [1 0 0], and next to nothing at right angles to both. The spins circle round the point at right angles to k, in Rashba's pattern. Their component along any one axis makes up at most 73% of their squared length, with each direction of k weighted by its splitting squared. Rashba's pattern makes up 94% of the spins' squared length, with the same weights.", "The remaining notes are on the crystal's structure and ground state.", "In r²SCAN+rVV10, a gap as narrow as this crystal's is often half the real one, or less."]}, "run_times": {"this_property": ["r²SCAN single point, 2 runs (8 atoms): 6 s (36 k-points) and 11 s (126 k-points) on 4 vCPUs (AMD EPYC).", "r²SCAN single point with band energies (8 atoms, 96 k-points, bands at 97 k-points): 9 s on 16 vCPUs (AMD EPYC).", "r²SCAN single point with band energies, 5 runs (8 atoms, 96 k-points): from 11 s (bands at 27 k-points) to 25 s (bands at 5 k-points) on 4 vCPUs, summing to 99 s.", "r²SCAN+SOC single point with band energies (8 atoms, 72 k-points, with a search for the band edges over many further k-points): 28 s on 16 vCPUs (AMD EPYC).", "Together these used 18 vCPU-minutes."]}}